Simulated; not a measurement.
{"formula": "CaLaRh4Ge4", "space_group": "P4/mmm", "property": "electric field gradients and quadrupole couplings", "method": {"name": "r²SCAN", "program": "dft", "known_error": "In our tests on 74 crystals, 83 quadrupole couplings of various elements lay typically 10% from the measured ones, and within 25% four times in five, though small ones can be far off."}, "notes": ["The gradients are for atoms at rest. Vzz is the tensor's principal value of largest size. A coupling is the size of eQVzz/h, for the isotope's tabulated quadrupole moment Q (Stone, IAEA, INDC(NDS)-0833, 2021). A site's number counts its element's sites in the structure's order."], "caution": "Some of these results are doubtful; see the notes after them.", "structure": {"cell": {"a": 4.166, "c": 10.524}, "sites": [["Ca", "1a", 0, 0, 0], ["La", "1d", 0.5, 0.5, 0.5], ["Rh", "4i", 0, 0.5, 0.2468], ["Ge", "2g", 0, 0, 0.3683], ["Ge", "2h", 0.5, 0.5, 0.1231]], "relaxed_in": "r²SCAN", "starting_structure": "a calculated one, made by putting other elements into a structure from the Materials Project or the Crystallography Open Database and relaxing it with the learned potential PET-OMat"}, "values": {"sites": {"Ca": {"Vzz_1e21_V_per_m2": -1.73, "asymmetry": 0.0, "isotope": "43Ca", "quadrupole_coupling_size_MHz": 1.7, "highest_NQR_line_MHz": 0.365}, "La": {"Vzz_1e21_V_per_m2": -7.92, "asymmetry": 0.0, "Vzz_axis": "along c", "isotope": "139La", "quadrupole_coupling_size_MHz": 39.4, "highest_NQR_line_MHz": 8.45}, "Rh": {"Vzz_1e21_V_per_m2": -1.69, "asymmetry": 0.35}, "Ge1": {"Vzz_1e21_V_per_m2": 6.55, "asymmetry": 0.0, "isotope": "73Ge", "quadrupole_coupling_size_MHz": 31.0, "highest_NQR_line_MHz": 5.17}, "Ge2": {"Vzz_1e21_V_per_m2": 3.21, "asymmetry": 0.0, "isotope": "73Ge", "quadrupole_coupling_size_MHz": 15.2, "highest_NQR_line_MHz": 2.53}}}, "ground_state": {"method": "r²SCAN", "program": "dft", "energy_above_hull_meV_per_atom": 7, "magnetic_order": "none"}, "notes_on_the_results": {"notes": ["At Ca, Rh, Ge1 and Ge2, a coarser mesh of k-points may change the gradient by up to a quarter, or by 0.04 × 10²¹ V/m² where it is small."]}, "run_times": {"this_property": ["r²SCAN single point with electric field gradients (10 atoms, 2,250 k-points): 20 s on 16 vCPUs (AMD EPYC).", "r²SCAN single point with electric field gradients (10 atoms, 968 k-points): 30 s on 4 vCPUs (AMD EPYC).", "Together these used 7.3 vCPU-minutes."]}}